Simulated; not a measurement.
{"formula": "Ti2GaN", "space_group": "R3m", "property": "relaxed structure and formation energy", "method": {"name": "r²SCAN", "program": "dft", "known_error": "On compounds other than oxides and halides in our tests, it missed measured formation enthalpies by 0.06 eV per atom and volumes by 1.6% on average. Its competing phases and elements may have used any of our builds. Put on one zero, their energies agreed within 0.13 meV per atom in nine of ten, but about one magnetic run in fifty ended in another state."}, "notes": ["A learned potential took the relaxation's first steps, and DFT finished it. No distortion of lower symmetry was looked for, except any that an order of spins or orbitals brings, so the crystal may be unstable against one.", "The hull is built from a list of measured and predicted phases of these elements, in the same method. Most of those were relaxed by a learned potential and then loosely by DFT, which in a few left the potential's cell as it was.", "In our tests the cohesive energies of 22 transition metals missed by 0.4 eV per atom on average, and a compound carries its elements' errors in proportion.", "The states at the Fermi level are averaged over about 0.1 eV.", "A label such as Ti1 counts that element's sites, in the structure's order.", "The formation energy is relative to ω-Ti (lower in r²SCAN than its usual form), α-Ga and N₂ molecules."], "structure": {"cell": {"a": 2.984, "c": 20.091}, "sites": [["Ti", "3a", 0, 0, 0], ["Ti", "3a", 0, 0, 0.2178], ["Ga", "3a", 0, 0, 0.4416], ["N", "3a", 0, 0, 0.6099]], "relaxed_in": "r²SCAN", "before_relaxation": {"source": "a calculated one from the Alexandria database", "space_group": "R3m", "cell": {"a": 3.004, "c": 20.196}, "sites": [["Ti", "3a", 0, 0, 0], ["Ti", "3a", 0, 0, 0.2183], ["Ga", "3a", 0, 0, 0.4418], ["N", "3a", 0, 0, 0.6099]]}}, "values": {"formation_energy_eV_per_atom": -1.296, "energy_above_hull_meV_per_atom": 29, "cohesive_energy_eV_per_atom": 5.55, "band_gap_eV": 0.0, "states_at_fermi_level_per_eV_per_atom": 0.43, "unenhanced_sommerfeld_coefficient_mJ_per_K2_per_mol_of_atoms": 1.0, "density_g_per_cm3": 5.77, "volume_Å3_per_atom": 12.91, "magnetic_order": "none", "dimensions_of_bonding": 3, "is_polar": true, "nearest_neighbours_Å": {"Ti–N": 2.07, "Ti–Ga": 2.77}, "neighbours": {"Ti1": "3 N at 2.07 Å, 3 Ga at 2.77 Å and 9 Ti (3 at 2.89 and 6 at 2.98 Å)", "Ti2": "3 N at 2.09 Å, 3 Ga at 2.80 Å and 9 Ti (3 at 2.89 and 6 at 2.98 Å)", "Ga": "6 Ti (3 at 2.77 and 3 at 2.80 Å) and 6 Ga at 2.98 Å", "N": "6 Ti (3 at 2.07 and 3 at 2.09 Å) [NTi₆ octahedron]"}, "lowest_mixture_of_other_formulas": [{"formula": "GaTi4N3", "space_group": "P6_3/mmc", "share_of_atoms": 0.5, "formation_energy_eV_per_atom": -1.653, "structure_is_by_analogy": true}, {"formula": "Ti3GaN", "space_group": "Cmcm", "share_of_atoms": 0.312, "formation_energy_eV_per_atom": -1.175, "structure_is_from": "OQMD"}, {"formula": "TiGa2", "space_group": "I4_1/amd", "share_of_atoms": 0.188, "formation_energy_eV_per_atom": -0.483, "structure_is_from": "the Materials Project"}], "energy_above_that_mixture_meV_per_atom": -12}, "measured": ["Measured on Ti2GaN (hexagonal, P63/mmc): density 5.75 g/cm³ (calculated from lattice parameters).", "Measured on Ti2GaN (hexagonal, P63/mmc): density 5.73 g/cm³ (from lattice parameters)."], "notes_on_the_results": {"notes": ["Through its 3 N, each Ti shares edges with 3 Ti, and corners with 9 Ti (Ti–N–Ti 91 to 179°). That count leaves out Ga.", "The crystal lies 29 meV per atom above another structure of this formula, one from the Materials Project in space group P6_3/mmc. That structure has a formation energy of −1.325 eV per atom and 12.9 Å³ per atom, and is listed with 8 atoms in its primitive cell. On its own mesh of k-points, that structure's gap is zero in r²SCAN. The Materials Project or the COD lists a sample in that space group.", "No lower state came from starting with parallel spins."]}, "run_times": {"relaxation_and_ground_state": ["The learned potential PET-MAD, first guess at the structure, which DFT may not use (4 atoms): 10 s on 4 vCPUs (Intel Xeon).", "r²SCAN single point, 4 runs (4 atoms): from 8 s (722 k-points, light settings) to 12 s (722 k-points, spin-polarised, light settings) on 4 vCPUs (AMD EPYC), summing to 40 s.", "r²SCAN relaxation (4 atoms, 800 k-points, 5 steps): 11 s on 4 vCPUs (AMD EPYC).", "r²SCAN relaxation (4 atoms, 5,324 k-points, 5 steps): 15 s on 16 vCPUs (AMD EPYC).", "r²SCAN single point with band energies (4 atoms, 1,024 k-points, bands at 438 k-points): 12 s on 4 vCPUs (AMD EPYC).", "Together these used 8.9 vCPU-minutes."]}}